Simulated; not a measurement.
{"formula": "TbCoGe", "space_group": "Pnma", "property": "magnetic ordering temperature, exchange couplings and magnons", "method": {"name": "r²SCAN linear response, with a classical Monte Carlo", "program": "Our DFT code and UppASD 6.0.2"}, "notes": ["The spins are turned slightly, with all the electrons free to relax, and the energy is mapped on E = −Σ J e·e over pairs of unit vectors, so a positive J favours parallel spins.", "The model leaves out anisotropy, which can hold a collinear order against a small gain.", "The Curie–Weiss temperature is much rougher than an ordering temperature, and can have the wrong sign where couplings compete.", "A coupling's neighbours are the number of such pairs that an atom of its first site has, on average.", "The remaining notes are on the crystal's structure and ground state.", "A real form can lie above another if it is made at high pressure or temperature. DFT can also misrank two forms, as r²SCAN puts rutile above anatase, and hcp Co above bcc.", "Tb is calculated as trivalent, with its 4f electrons held in the core, so their moment and levels are left out. Its PAW file is pslibrary's, regenerated with an added f projector that was set by agreement with VASP.", "r²SCAN puts the magnetic metals Cr, Fe and Co too low in energy beside many of their compounds, so one that has been made can seem unstable, most of all where that element is among its competing phases.", "A non-collinear magnetic order, of which none was calculated, may be lower.", "r²SCAN can give a metal moments that are too large, or that the real one lacks, and can choose the wrong order."], "caution": "Some of these results are doubtful; see the notes after them.", "values": {"neel_temperature_without_4f_moments_K": null, "mean_field_temperature_without_4f_moments_K": null, "curie_weiss_temperature_without_4f_moments_K": -158, "model_keeps_the_order": false, "magnon_bandwidth_meV": null, "mean_spins_with_what_they_induce_μB": {"Co": 1.21}, "chief_couplings": [{"pair": "Co–Co", "distance_Å": 3.23, "neighbours": 2, "spins": "parallel", "J_meV": 26.5}, {"pair": "Co–Co", "distance_Å": 4.3, "neighbours": 2, "spins": "parallel", "J_meV": -19.2}, {"pair": "Co–Co", "distance_Å": 4.34, "neighbours": 4, "spins": "opposed", "J_meV": -12.9}, {"pair": "Co–Co", "distance_Å": 4.34, "neighbours": 2, "spins": "opposed", "J_meV": -3.2}, {"pair": "Co–Co", "distance_Å": 5.37, "neighbours": 2, "spins": "parallel", "J_meV": 1.0}, {"pair": "Co–Co", "distance_Å": 6.11, "neighbours": 4, "spins": "opposed", "J_meV": -1.8}, {"pair": "Co–Co", "distance_Å": 7.06, "neighbours": 4, "spins": "opposed", "J_meV": -0.8}, {"pair": "Co–Co", "distance_Å": 7.06, "neighbours": 2, "spins": "parallel", "J_meV": 0.0}]}, "structure": {"cell": {"a": 7.027, "b": 4.304, "c": 7.065}, "sites": [["Tb", "4c", 0.0206, 0.25, 0.2005], ["Co", "4c", 0.3433, 0.25, 0.9305], ["Ge", "4c", 0.2006, 0.25, 0.6026]], "relaxed_in": "r²SCAN", "starting_structure": "a calculated one from the Materials Project"}, "ground_state": {"method": "r²SCAN", "program": "our DFT code", "energy_above_hull_meV_per_atom": 25, "magnetic_order_without_4f_moments": "antiferromagnetic"}, "notes_on_the_results": {"notes": ["In this calculation it is a metal. The 4f spins of Tb are left out, since those electrons are held in the core. So these results are for the other spins alone. In the real crystal the 4f spins couple to those, which can change the order, its temperature and its magnons, most where the other spins' own couplings are weak.", "All of one atom's couplings add up to: Co +90.1 meV. In such a sum each counts as positive where it favours this order. The model fades them out between 12 and 24 Å, and each sum is of the faded ones, though the chief couplings are given whole. In the model, parallel spins lie 65 meV per spin above this order, with the structure held.", "Cooled in UppASD, the model ends in a spiral or canted state, 2.0 meV per spin below this order. That gain is 4.2% of the cooled state's energy. In that state the Co–Co pairs at 3.23 Å that are parallel in this order have a mean cosine of +0.87, and the Co–Co pairs at 4.30 Å that are parallel in this order have a mean cosine of +0.50.", "In a classical Monte Carlo (UppASD) the cooled state orders at 228 K, against 364 K in mean field. Since that state isn't the collinear order that was calculated, neither of its temperatures is given as a value. Couplings from small turns may not hold so far from the calculated order, so they suggest only that turning some spins would lower it.", "The response is on a k-mesh of 432 points, with a smearing of 0.1 eV.", "A metal's distant couplings converge slowly. In our test on 142 metals of up to 16 atoms, by the force theorem, a k-mesh 1.5 times as fine, with the couplings faded out by 36 Å, changed the mean-field temperature by a median 1%. It changed those stiffnesses and magnon speeds that we would give as values by a median 3%, and one in ten by over 14%, and it reversed the order's stability against small turns in 9 of the metals.", "The remaining notes are on the crystal's structure and ground state.", "The crystal lies 25 meV per atom above another structure of this formula, one built by analogy with a form of CeCoGe, in space group P4/nmm."]}, "run_times": {"this_property": ["Our DFT code, r²SCAN single point (12 atoms, 72 k-points, spin-polarised, light settings): 21 s on 4 vCPUs (AMD EPYC).", "Our DFT code, r²SCAN single point with exchange couplings (12 atoms, 432 k-points, spin-polarised): 6.5 min on 16 vCPUs (Intel Xeon).", "UppASD, classical Heisenberg Monte Carlo temperature scan with the model's ground state (4 spins and 2,200 couplings per cell, supercells of some thousands of spins): 12 min on 2 vCPUs (AMD EPYC).", "Together these used 2.1 vCPU-hours."]}}